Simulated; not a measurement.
{"formula": "YSc5Se6", "space_group": "C2/m", "property": "Bader charges", "method": {"name": "r²SCAN, with Bader's analysis of the density", "program": "our DFT code", "known_error": "In our tests on over 100 crystals, our DFT code's and VASP's mean charges of an element differed by 0.01 e in the median, and by about 0.3 e at most, in perchlorates, where our DFT code's match a calculation with all the electrons."}, "notes": ["Sites are numbered by element in the order of the structure's list, and are given only where an element's atoms differ by 0.05 e or more.", "A Bader charge is not an oxidation state: in a salt it's usually smaller, and in an alloy it also counts how the atoms share the space.", "Our own script averages the atoms' charges, and gives any maximum of the density on a bond between two like atoms of a non-metal or metalloid to those atoms.", "Electrons between the atoms, as in an electride, count as an atom's unless the density has a maximum there."], "structure": {"cell": {"a": 6.747, "b": 11.71, "c": 6.756, "beta": 109.51}, "sites": [["Y", "2a", 0, 0, 0], ["Sc", "2d", 0, 0.5, 0.5], ["Sc", "4g", 0, 0.3348, 0], ["Sc", "4h", 0, 0.16, 0.5], ["Se", "4i", 0.2585, 0, 0.7473], ["Se", "8j", 0.2434, 0.3281, 0.7436]], "relaxed_in": "r²SCAN", "starting_structure": "a calculated one from the Alexandria database"}, "values": {"mean_charges_e": {"Y": 1.69, "Sc": 1.57, "Se": -1.59}, "charges_of_unlike_sites_e": {"Se1": -1.63, "Se2": -1.57}, "mean_basin_volumes_Å3": {"Y": 15.4, "Sc": 11.7, "Se": 29.6}}, "ground_state": {"method": "r²SCAN", "program": "our DFT code", "energy_above_hull_meV_per_atom": 36, "magnetic_order": "none"}, "run_times": {"this_property": ["Our DFT code, r²SCAN single point with Bader charges (12 atoms, 360 k-points): 20 s on 16 vCPUs (AMD EPYC)."]}}